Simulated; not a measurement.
{"formula": "Ba2W2N5", "space_group": "C2/m", "property": "electric field gradients and quadrupole couplings", "method": {"name": "r²SCAN", "program": "dft", "known_error": "In our tests on 74 crystals, 83 quadrupole couplings of various elements lay typically 10% from the measured ones, and within 25% four times in five, though small ones can be far off."}, "notes": ["The gradients are for atoms at rest. Vzz is the tensor's principal value of largest size. A coupling is the size of eQVzz/h, for the isotope's tabulated quadrupole moment Q (Stone, IAEA, INDC(NDS)-0833, 2021). A site's number counts its element's sites in the structure's order.", "Spin–orbit coupling is left out, which can move the gradients at and beside W. In our tests it moved some heavy elements' by next to nothing, and Bi's in Bi₂Se₃ by over half.", "We haven't compared a gradient at W with measurement, so the known error doesn't cover it."], "caution": "Some of these results are doubtful; see the notes after them.", "structure": {"cell": {"a": 11.655, "b": 3.967, "c": 6.672, "beta": 100.43}, "sites": [["Ba", "4i", 0.4112, 0, 0.6791], ["W", "4i", 0.1486, 0, 0.9007], ["N", "2a", 0, 0, 0], ["N", "4i", 0.1231, 0, 0.6292], ["N", "4i", 0.3235, 0, 0.0252]], "relaxed_in": "r²SCAN", "starting_structure": "a calculated one from the Alexandria database"}, "values": {"sites": {"Ba": {"Vzz_1e21_V_per_m2": -11.1, "asymmetry": 0.72, "isotope": "137Ba", "quadrupole_coupling_size_MHz": 63.3, "highest_NQR_line_MHz": 34.3}, "W": {"Vzz_1e21_V_per_m2": 30.3, "asymmetry": 0.24}, "N1": {"Vzz_1e21_V_per_m2": 1.27, "asymmetry": 0.77, "Vzz_axis": "along b", "isotope": "14N", "quadrupole_coupling_size_MHz": 0.627, "highest_NQR_line_MHz": 0.591}, "N2": {"Vzz_1e21_V_per_m2": -3.22, "asymmetry": 0.16, "Vzz_axis": "towards a neighbouring W", "isotope": "14N", "quadrupole_coupling_size_MHz": 1.59, "highest_NQR_line_MHz": 1.26}, "N3": {"Vzz_1e21_V_per_m2": 0.57, "asymmetry": 0.74, "Vzz_axis": "at 44° to its shortest bond (to W)", "isotope": "14N", "quadrupole_coupling_size_MHz": 0.281, "highest_NQR_line_MHz": 0.263}}}, "ground_state": {"method": "r²SCAN", "program": "dft", "energy_above_hull_meV_per_atom": 0, "magnetic_order": "none"}, "notes_on_the_results": {"notes": ["By Löwdin's projections, N1's p orbital along the axis of Vzz holds 1.35 electrons, and the two across it 1.42 each on average; N2's p orbital along the axis of Vzz holds 1.36 electrons, and the two across it 1.34 each on average; N3's p orbital along the axis of Vzz holds 1.40 electrons, and the two across it 1.43 each on average. These counts move charge from anions to cations, so they compare only between sites with like neighbours, and to about 0.03 electron. In our tests an imbalance of under 0.2 electron followed the gradient poorly.", "At Ba and W, a coarser mesh of k-points may change the gradient by up to a quarter, or by 0.04 × 10²¹ V/m² where it is small."]}, "run_times": {"this_property": ["r²SCAN single point with electric field gradients, 2 runs (9 atoms): 13 s (1,470 k-points) and 28 s (2,940 k-points) on 16 vCPUs (AMD EPYC).", "r²SCAN single point (9 atoms, 648 k-points): 12 s on 16 vCPUs (AMD EPYC).", "Together these used 14 vCPU-minutes."]}}